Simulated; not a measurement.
{"formula": "CeGdAl2O6", "space_group": "Imm2", "property": "refractive index and optical absorption", "method": {"name": "r²SCAN+U by independent particles, moved to HSE06's gap, without excitons, local fields, phonons or spin–orbit coupling", "program": "dft", "known_error": "We have no test on magnets, and in our tests on 54 other crystals with direct gaps over 1.2 eV, it missed the refractive index measured below the gap by 3% on average."}, "notes": ["Spin–orbit coupling, which is left out, splits a partly filled f shell, and may change the gap and this spectrum markedly.", "The onsets share the error of HSE06's gap. We have no test on such magnets, and in our tests on 44 magnetic insulators of 3d metals HSE06 missed the measured gap by 0.7 eV on average.", "Coordinates of k are in the reciprocal axes of the conventional cell.", "The remaining notes are on the crystal's structure and ground state.", "In our tests on UO₂, CeO₂ and CeF₃, the gap in r²SCAN+U was about 1 to 3 eV too narrow (against the measured gaps in Chen and Kaltsoyannis, J. Phys. Chem. C 126, 11426, 2022; Lukens et al., Chemical Science, 2023; and Itoh et al., Journal of Luminescence, 2009).", "r²SCAN+U can choose the wrong magnetic order, or give one to a crystal that really has none."], "caution": "Some of these results are doubtful; see the notes after them.", "values": {"refractive_index_at_long_wavelengths": 1.96, "electronic_permittivity": 3.83, "refractive_index_at_589_nm": 1.98, "refractive_index_at_589_nm_by_polarisation": {"along a": 1.98, "along b": 1.97, "along c": 2.0}, "birefringence_at_long_wavelengths": 0.033, "birefringence_at_589_nm": 0.034, "abbe_number": 53, "onset_of_direct_absorption_at_1_per_μm_eV": 3.69, "onset_above_band_gap_eV": 0.36, "onset_of_direct_absorption_at_10_per_μm_eV": 6.5, "direct_absorption_at_589_nm_per_μm": 0, "efficiency_of_an_ideal_solar_cell_0.5_μm_thick_by_direct_absorption_percent": 0.4}, "structure": {"cell": {"a": 5.298, "b": 7.481, "c": 5.322}, "sites": [["Ce", "2a", 0, 0, 0], ["Gd", "2b", 0, 0.5, 0.0111], ["Al", "4d", 0, 0.2499, 0.5016], ["O", "2a", 0, 0, 0.4431], ["O", "2b", 0, 0.5, 0.5738], ["O", "8e", 0.2448, 0.2849, 0.2455]], "relaxed_in": "r²SCAN+U (U = 1 eV on Ce)", "starting_structure": "a guess, made by putting other elements into another crystal's structure, and relaxing or resizing it with learned potentials"}, "ground_state": {"method": "r²SCAN+U", "program": "dft", "energy_above_hull_meV_per_atom": 11, "magnetic_order": "ferrimagnetic", "kind_of_order_is_decided_in_this_method": false}, "notes_on_the_results": {"notes": ["Every transition is moved up by 1.93 eV, which makes the least direct gap 3.69 eV, as in HSE06. The band gap in HSE06 is 3.33 eV, and without a phonon or the flip of a spin nothing is absorbed between the two.", "The transition across r²SCAN+U's least direct gap, at a point near k = (0.25, 0.33, 0.08), is forbidden or nearly so: its Kane energy 2|p|²/m is under 0.01 eV. No transition at that point up to 3.0 eV higher has a mean Kane energy of 1 eV.", "The polarisations' onsets lie close together: their spread, from where one reaches 1 per μm to where all do, is 0.01 eV.", "The shift exceeds the gap that it corrects, so the strength of the absorption near the edge is uncertain. Where that absorption is strong, the index is uncertain too, even at long wavelengths. In a magnet one shift for all transitions is crude, and those within an ion's own shell, which colour many such crystals, are missing. Its magnetic order, with its orbitals, has less symmetry than the given structure, and so adds to any difference between polarisations. Domains, or warmth, would average that part out. r²SCAN+U misplaces the f levels of Ce and Gd, so the transitions from or to them are unreliable.", "The order of its spins splits polarisations that the given structure makes alike, so the spread of the onsets is unsure, and the birefringence may owe something to that order.", "The remaining notes are on the crystal's structure and ground state.", "The magnetic order is undecided, since the lowest states are too close to rank with confidence."]}, "run_times": {"this_property": ["HSE06 single point with band energies (10 atoms, 4×4×4 k-mesh, bands at 2 k-points, spin-polarised): 73 s on 16 vCPUs (Intel Xeon).", "r²SCAN+U single point with independent-particle optics, 2 runs (10 atoms, 384 k-points, spin-polarised): 53 s (1 k-point for the optics, 38 empty bands) and 5.2 min (50 empty bands, k·p interpolation between the k-points) on 16 vCPUs (Intel Xeon).", "Together these used 2.0 vCPU-hours."]}}